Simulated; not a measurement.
{"formula": "Ca2GeSiN4", "space_group": "I-4", "property": "refractive index and optical absorption", "method": {"name": "r²SCAN by independent particles, moved to HSE06's gap, without excitons, local fields, phonons or spin–orbit coupling", "program": "dft", "known_error": "In our tests on 54 crystals with direct gaps over 1.2 eV, it missed the refractive index measured below the gap by 3% on average, while Abbe numbers were about a quarter too high, and absorption near the edge was often only half the measured."}, "notes": ["The remaining notes are on the crystal's structure and ground state.", "The gap in r²SCAN is typically 20 to 30% too narrow, by our tests."], "caution": "The crystal's structure or ground state is in some doubt; see the notes after the results.", "values": {"refractive_index_at_long_wavelengths": 2.16, "electronic_permittivity": 4.66, "refractive_index_at_589_nm": 2.21, "refractive_index_at_589_nm_by_polarisation": {"across c": 2.23, "along c": 2.18}, "birefringence_at_long_wavelengths": 0.054, "birefringence_at_589_nm": 0.052, "abbe_number": 30, "onset_of_direct_absorption_at_1_per_μm_eV": 5.09, "onset_above_band_gap_eV": 0.08, "onset_of_direct_absorption_at_10_per_μm_eV": 5.44, "direct_absorption_at_589_nm_per_μm": 0, "efficiency_of_an_ideal_solar_cell_0.5_μm_thick_by_direct_absorption_percent": 0.0}, "structure": {"cell": {"a": 5.327, "c": 7.068}, "sites": [["Ca", "2a", 0, 0, 0], ["Ca", "2c", 0, 0.5, 0.25], ["Ge", "2b", 0, 0, 0.5], ["Si", "2d", 0, 0.5, 0.75], ["N", "8g", 0.1591, 0.2599, 0.6295]], "relaxed_in": "r²SCAN", "starting_structure": "a calculated one from the Open Quantum Materials Database"}, "ground_state": {"method": "r²SCAN", "program": "dft", "energy_above_hull_meV_per_atom": 16, "magnetic_order": "none"}, "notes_on_the_results": {"notes": ["Every transition is moved up by 0.70 eV, which makes the least direct gap 5.01 eV, as in HSE06. That is also its band gap.", "The transition across r²SCAN's least direct gap, at Γ, is allowed: its Kane energy 2|p|²/m is 3.30 eV, as a mean over polarisations (0.00 across c and 9.9 along c).", "Some polarisation reaches 1 per μm at 5.02 eV, and at 5.36 eV all of them do, a spread of 0.34 eV. By axis, it is first reached at 5.36 eV across c and 5.02 eV along c.", "Up to 12 eV, the mean ε₂, smoothed, has peaks of 9.1 at 7.5 eV and 5.9 at 9.5 eV.", "The onsets share the error of HSE06's gap. In our tests on crystals other than halides to which it gave 4 to 6 eV, HSE06 missed 14 measured band gaps by 0.4 eV on average, nearly always too narrow, and 28 edges of absorption by as much, either way.", "The remaining notes are on the crystal's structure and ground state.", "The crystal lies 16 meV per atom above another structure of this formula, one from our own calculations in space group Pc."]}, "run_times": {"this_property": ["HSE06 single point with band energies (8 atoms, 4×4×4 k-mesh, bands at 2 k-points): 12 s on 16 vCPUs (AMD EPYC).", "r²SCAN single point with independent-particle optics, 2 runs (8 atoms, 192 k-points): 9 s (1 k-point for the optics, 24 empty bands) and 2.5 min (34 empty bands) on 4 vCPUs (AMD EPYC).", "Together these used 14 vCPU-minutes."]}}